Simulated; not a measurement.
{"formula": "RuIrTe6", "space_group": "P-1", "property": "optical response and colour of a metal", "method": {"name": "r²SCAN+rVV10", "program": "dft", "known_error": "In our tests on 21 metals, its reflectance near 633 nm missed the measured one by 4 percentage points in the median, but by 19 to 28 in copper, TiN and AuAl₂, and in an earlier test by 38 in VN."}, "notes": ["The spectrum is that of independent particles, without local fields or spin–orbit coupling. The free electrons' damping isn't calculated, but taken as 0.1 eV. The transitions between bands are smeared by 0.1 eV, and their lifetimes, which would smooth peaks and dips, are left out.", "A reflectance is a flat surface's at normal incidence, and the colour is that of its mirror reflection in daylight. They and ε are means over polarisations. The film is free-standing and has that mean ε, and the sunlight is AM1.5G. The sphere is far smaller than the wavelength, and a value for a range is a mean over photon energy.", "The lowest plasmon is taken as the first energy at which ε₁ rises through zero with an ε₂ under 2, or under 5 if that zero is sharp. The strongest peak of energy loss can lie far higher. Over 8 eV ε₁ often grazes zero, so the plasmon can be many eV wide, and another zero could have counted. Its energy hasn't been tested against measurement."], "values": {"unscreened_plasma_energy_of_free_electrons_eV": 2.73, "least_unscreened_plasma_energy_over_polarisations_eV": 2.33, "polarisation_of_plasmon_and_onset": "in the direction in which the crystal conducts best", "lowest_plasmon_eV": 18.97, "interband_onset_eV": null, "reflectance_percent": {"450 nm": 55, "550 nm": 50, "633 nm": 47, "650 nm": 47}, "permittivity_at_633_nm": {"ε1": 12, "ε2": 18}, "interband_ε2": {"0.5 eV": 25, "0.75 eV": 28, "1 eV": 22, "1.25 eV": 21, "1.5 eV": 21, "2 eV": 18, "3 eV": 22, "5 eV": 6.9}, "colour_CIELAB": {"L*": 76, "a*": -1, "b*": -5, "C*": 5}, "sunlight_absorbed_by_an_opaque_piece_percent": 49, "daylight_through_a_10_nm_film_percent": 20, "width_of_hyperbolic_range_eV": 0.0, "absorption_of_a_small_sphere_in_water_um2_per_um3": {"400 to 700 nm": 9.2, "700 to 1350 nm": 4.4}, "mean_interband_ε2_from_800_to_2500_nm": 23}, "structure": {"cell": {"a": 6.457, "b": 6.541, "c": 6.583, "alpha": 119.6, "beta": 118.58, "gamma": 90.79}, "sites": [["Ru", "1a", 0, 0, 0], ["Ir", "1e", 0.5, 0.5, 0], ["Te", "2i", 0.2167, 0.7229, 0.1602], ["Te", "2i", 0.2671, 0.4259, 0.4975], ["Te", "2i", 0.2743, 0.0492, 0.8252]], "relaxed_in": "r²SCAN+rVV10", "starting_structure": "a calculated one from the Alexandria database"}, "ground_state": {"method": "r²SCAN+rVV10", "program": "dft", "energy_above_hull_meV_per_atom": 91, "magnetic_order": "none"}, "notes_on_the_results": {"notes": ["The free electrons' plasma energy is 2.73 eV (3.0 at 60° from a, 2.7 at 39° from a and 2.3 at 26° from b). The plasmon is given for light polarised in the direction in which the crystal conducts best. That polarisation's ε₁ first rises through zero at 0.50 eV, but with an ε₂ of 39 that is too damped to count as a plasmon. The lowest zero that is sharp, or has little loss, is the plasmon at 18.97 eV.", "Up to 8 eV, the mean ε₂ of the transitions between bands has a local peak of 25 at 2.6 eV. For light polarised in the direction in which the crystal conducts best, the ε₂ of the transitions between bands is already over 1 at 0.3 eV, the lowest energy that is looked at, so no onset is given. A clear window, in which it stays under 1 just above the plasmon, is looked for only where the plasmon lies under 5 eV.", "At 633 nm, depending on the polarisation, the reflectance runs from 45 to 50%, a contrast of 5 points.", "The absorption of a small sphere of it in water has no strong, clear peak between 0.5 and 5 eV, but rises to 78 μm² per μm³ by 5 eV. The sphere's plasmon needs ε₁ near −3.5 and a small ε₂.", "From 5.91 eV to 7.25 eV, ε₁ is negative for one polarisation and positive for another, and that is the widest of several such stretches. But to count as hyperbolic it has to be larger in size than ε₂ in both, and no such range is 0.05 eV wide. Within that stretch it comes nearest at 6.96 eV, where ε is −1.4 + 4.4i nearly perpendicular to the bc plane and 0.97 + 5.8i at 13° from b."]}, "run_times": {"this_property": ["r²SCAN+rVV10 single point with independent-particle optics (8 atoms, 7×7×7 k-mesh, 131 bands, k·p interpolation between the k-points): 56 s on 16 vCPUs (AMD EPYC)."]}}